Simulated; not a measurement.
{"formula": "Sn4SbTe7", "space_group": "P-3m1", "property": "plasma frequency and Fermi velocity", "method": {"name": "r²SCAN+rVV10", "program": "The DFT code and BoltzTraP2 26.3.1", "known_error": "In our tests on 28 metals, its plasma frequencies missed the measured ones by 13% in the median and were mostly too high, most of all in the magnets Fe and FeSn, at 1.7 and 2.6 times the measured."}, "notes": ["BoltzTraP2 interpolated the bands from 3596 irreducible k-points. The sums over the Fermi surface are at 300 K, without spin–orbit coupling. The plasma frequency is Drude's, unscreened. All electrons are taken to have one mean free path λ, which isn't calculated. Correlations that make electrons heavier are left out."], "structure": {"cell": {"a": 4.264, "c": 24.431}, "sites": [["Sn", "2d", "1/3", "2/3", 0.1653], ["Sn", "2d", "1/3", "2/3", 0.4207], ["Sb", "1a", 0, 0, 0], ["Te", "1b", 0, 0, 0.5], ["Te", "2c", 0, 0, 0.2318], ["Te", "2d", "1/3", "2/3", 0.6467], ["Te", "2d", "1/3", "2/3", 0.9248]], "relaxed_in": "r²SCAN+rVV10", "starting_structure": "a calculated one from the Alexandria database"}, "values": {"plasma_frequency_eV": 2.53, "rms_fermi_velocity_1e5_m_per_s": 4.27, "resistivity_times_mean_free_path_1e-16_ohm_m2": 35.0, "lowest_plasma_frequency_eV": 2.08, "highest_plasma_frequency_eV": 2.73, "resistivity_times_mean_free_path_along_best_axis_1e-16_ohm_m2": 31.1, "resistivity_times_mean_free_path_along_worst_axis_1e-16_ohm_m2": 46.8}, "ground_state": {"method": "r²SCAN+rVV10", "program": "dft", "energy_above_hull_meV_per_atom": 5, "magnetic_order": "none"}, "notes_on_the_results": {"notes": ["The plasma frequency is 2.73 eV in the ab plane and 2.08 along c, with a root mean square of 2.53. On their own k-mesh, these sums have 0.43 states per eV and atom at the Fermi level.", "The resistivity times λ is 31.1 × 10⁻¹⁶ Ω m² in the ab plane and 46.8 along c, with a harmonic mean of 35.0."]}, "run_times": {"this_property": ["r²SCAN+rVV10 single point with band energies, 4 runs (12 atoms, 144 k-points): from 14 s (bands at 32 k-points) to 99 s (bands at 320 k-points) on 4 vCPUs, summing to 4.2 min.", "r²SCAN+rVV10 single point with band energies, 4 runs (12 atoms, 144 k-points): from 4 s (bands at 320 k-points) to 6 s (bands at 1,199 k-points) on one H100 GPU, summing to 19 s.", "r²SCAN+rVV10 single point with band energies, 5 runs (12 atoms, 144 k-points): from 22 s (bands at 320 k-points) to 85 s (bands at 1,106 k-points) on 16 vCPUs, summing to 4.7 min.", "BoltzTraP2, band interpolation and Boltzmann transport, 5 runs (12 atoms, 5 bands): from 3 s (32 irreducible k-points) to 8 s (1,106 irreducible k-points) on 4 vCPUs (Intel Xeon), summing to 22 s.", "BoltzTraP2, band interpolation and Boltzmann transport (12 atoms, 5 bands, 3,596 irreducible k-points): 79 s on 32 vCPUs (AMD EPYC).", "Together these used 2.3 vCPU-hours and 19 s of an H100."]}}